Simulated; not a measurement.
{"property": "core-level binding energies and their shifts (XPS)", "surface": "Ir(111), with a quarter layer of O in fcc hollows (2×2)", "species": "pyridine (pyridine), after a reaction on the surface. It is split into C5H4N (bonded to the surface's Ir and O) and H (bonded to the surface's Ir). Within the adsorbate 1 C–H bond opened. Within the slab 2 Ir–O bonds opened.", "structure_from": "r²SCAN+rVV10 in our DFT code relaxed it, after a search with a learned potential. That search was for the whole adsorbate and met this product on the way, so other products may lie lower, and the barrier to it wasn't calculated. In that functional it lies at -2.43 eV from the clean slab and the free adsorbate.", "series": ["Core levels of the products of the adsorption of aromatic rings on Ir(111), with a quarter layer of O in fcc hollows (2×2), changing the ring", "Core levels of the products of the adsorption of pyridine on metals with adsorbed O, changing the metal, with its usual cover of O"], "slab": "The slab was cut from the bulk crystal, with 4 atomic layers. The lowest 2 are held at the bulk's places. Here its cell has 64 Ir, 4 O, 5 C, N and 5 H in all, on 1.02 nm², which makes 0.98 of the added species per nm².", "definition": "A binding energy is the energy that takes one electron out of that atom's core shell, with the other electrons relaxed and the nuclei held, as in the main line of an X-ray photoelectron spectrum (XPS). It counts from the Fermi level. For a shift from a gas, the clean face's work function is added. A shift is this line less the other, so that a positive one is a higher binding energy. Its initial-state part is the change in the depth of the shell's Kohn–Sham level without a hole, and its final-state part is the rest, which is negative where the hole is better screened. Satellites, multiplets and vibrations are left out.", "method": "Plane-wave PAW DFT in VASP 6.6.1, in r²SCAN, RPBE and PBEsol, all on that one structure, with a cutoff of 450 eV, real-space projectors, Gaussian smearing of 0.15 eV, a shifted 3×3 mesh, and the Coulomb kernel cut off across the vacuum. The PAW files are Ir, O, C, N_GW and H. Each energy is the difference of two self-consistent total energies, with and without the hole (ΔSCF). The hole is spherical and has no spin, and the rest of the core is frozen. The runs have no spin. The electron goes to the Fermi level. Our own classical correction, for a charge and its mirror image with the calculated dipole, takes out the repulsion of the hole's periodic images. Charges are Bader's, from critic2, and count the hole's own. They're only a rough guide to a shift, since a hole makes its atom's basin swell, and the border between two atoms of one element moves easily. So a species' gain of Bader electrons overstates what the hole draws from the slab, most of all where its atom is bonded to the surface. A bond here is a distance within about 0.4 Å of the sum of two covalent radii.", "scale": "The calculation gives only differences, so each functional is made to match one measured line of each element, which no shift depends on: N 1s at 405.52 eV in NH3 gas (as given by Jana and Herbert, 2023); C 1s at 290.84 eV in CH4 gas (as given by Wang and Chong, 2025); Ir 4f7/2 at 60.8 eV from the Fermi level in iridium (as given by the X-Ray Data Booklet); O 1s at 539.9 eV in H2O gas (as given by Ozaki et al., 2016).", "known_errors": "Our lab check was on faces of metals, clean and with atoms or small molecules. r²SCAN missed 19 measured shifts of the substrate's own top atoms by 0.07 eV on average, or 20% of their mean size (RPBE by 0.06 eV and PBEsol by 0.06 eV), and by 0.1 at most, and had the right sign in 15 of the 15 of 0.2 eV or more. It missed 34 binding energies by 0.20 eV on average, or 0.05% (RPBE by 0.26 eV and PBEsol by 0.27 eV), and by 0.7 at most. In a change of those from one species or surface to another it missed by 0.29 eV, or 23% of the changes' mean size. That met our own marks. It had no case like this one, with such a species on this sort of substrate, so these values' errors may be larger. On the molecules by which we chose the PAW files, r²SCAN's shifts differed on average from those of all-electron PySCF, whose whole core relaxes, by 0.04 eV for N (1%; 8 molecules; 0.02 eV in the final-state part alone), 0.05 eV for C (1%; 10 molecules; 0.03 eV in the final-state part alone) and 0.03 eV for O (2%; 8 molecules; 0.05 eV in the final-state part alone). No all-electron calculation has tested the frozen core of Ir. In tests on Al, Cu or Ru, a line moved by 0.02 eV on average and 0.07 at most with the holes twice as far apart, at the same coverage (6 holes, in PBEsol); by 0.01 eV on average and 0.02 at most with a finer k-mesh (6 holes, in PBEsol); by 0.04 eV on average and 0.14 at most with a cutoff of 600 eV and exact projectors (6 holes, in r²SCAN). At the top of a tall species the holes' distance moved one by 0.11 eV. No thicker slab of a metal was tested. No shift of a surface species from a free molecule was checked against measurements, and such a one also has the error of the face's vacuum level. The lines are for this coverage, and include the field of the species in the other cells. In three PBEsol tests outside metals, a quarter of the coverage moved a line by 0.14 to 0.37 eV, or 14 to 27% of the species' change to the vacuum level. A line also depends on its structure: bonds 0.02 Å shorter moved one molecule's Hf 4f by 0.22 eV.", "substrate": {"about": "Its own lines are of a hole in a supercell of 64 atoms of the bulk crystal, at the slab's calculated lattice. The scales' crystals have lattices of their own, so even a pure metal's line can differ a little from the one that sets its scale.", "binding_energy_eV": {"Ir 4f7/2": {"r²SCAN": 60.81, "RPBE": 60.81, "PBEsol": 60.81}}, "clean_face's_work_function_eV": {"r²SCAN": 5.71, "RPBE": 5.47, "PBEsol": 5.73}, "work_function_with_the_species_in_r²SCAN_eV": 4.66}, "lines": [{"line": "N 1s", "atom": "N1", "which_is": "N in C5H4N, bonded to 2 C, and to Ir of the surface", "atoms_like_it_with_itself": 1, "bond_lengths_ang": {"C": [1.36, 1.37], "surface Ir": [2.09]}, "height_over_the_clean_face's_outermost_heavy_atom_ang": 0.9, "binding_energy_eV": {"r²SCAN": 398.83, "RPBE": 398.85, "PBEsol": 399.0}, "shifts": [{"from": "free pyridine's N bonded to 2 C", "eV": {"r²SCAN": -0.04, "RPBE": -0.16, "PBEsol": 0.05}, "initial-state_part_in_r²SCAN_eV": 2.85, "final-state_part_in_r²SCAN_eV": -2.89}], "in_r²SCAN": {"bader_charge_without_and_with_the_hole_e": [-1.25, -1.18], "species'_gain_of_bader_electrons_with_the_hole": 0.65, "correction_for_the_hole's_images_already_included_eV": -0.04}}, {"line": "C 1s", "atom": "C2", "which_is": "C in C5H4N, bonded to N and C, and to O of the surface", "atoms_like_it_with_itself": 1, "bond_lengths_ang": {"N": [1.37], "C": [1.41], "surface O": [1.29]}, "height_over_the_clean_face's_outermost_heavy_atom_ang": 1.5, "binding_energy_eV": {"r²SCAN": 286.35, "RPBE": 286.25, "PBEsol": 286.36}, "shifts": [{"from": "free pyridine's C bonded to H, N and C", "eV": {"r²SCAN": 0.72, "RPBE": 0.51, "PBEsol": 0.7}, "initial-state_part_in_r²SCAN_eV": 3.06, "final-state_part_in_r²SCAN_eV": -2.34}], "in_r²SCAN": {"bader_charge_without_and_with_the_hole_e": [1.2, -0.05], "species'_gain_of_bader_electrons_with_the_hole": 1.17, "correction_for_the_hole's_images_already_included_eV": -0.05}}, {"line": "C 1s", "atom": "C3", "which_is": "C in C5H4N, bonded to H, N and C", "atoms_like_it_with_itself": 1, "bond_lengths_ang": {"H": [1.08], "N": [1.36], "C": [1.37]}, "height_over_the_clean_face's_outermost_heavy_atom_ang": 1.7, "binding_energy_eV": {"r²SCAN": 284.64, "RPBE": 284.6, "PBEsol": 284.67}, "shifts": [{"from": "free pyridine's C bonded to H, N and C", "eV": {"r²SCAN": -0.99, "RPBE": -1.14, "PBEsol": -0.99}, "initial-state_part_in_r²SCAN_eV": 1.4, "final-state_part_in_r²SCAN_eV": -2.39}], "in_r²SCAN": {"bader_charge_without_and_with_the_hole_e": [0.39, -0.75], "species'_gain_of_bader_electrons_with_the_hole": 0.64, "correction_for_the_hole's_images_already_included_eV": -0.05}}, {"line": "C 1s", "atom": "C4", "which_is": "C in C5H4N, bonded to H and 2 C", "atoms_like_it_with_itself": 3, "bond_lengths_ang": {"H": [1.08], "C": [1.37, 1.41]}, "height_over_the_clean_face's_outermost_heavy_atom_ang": 2.9, "binding_energy_eV": {"r²SCAN": 283.89, "RPBE": 283.93, "PBEsol": 284.0}, "shifts": [{"from": "free pyridine's C bonded to H and 2 C (the mean of 2 such atoms, at 290.70 eV in r²SCAN)", "eV": {"r²SCAN": -1.1, "RPBE": -1.22, "PBEsol": -1.08}, "initial-state_part_in_r²SCAN_eV": 1.06, "final-state_part_in_r²SCAN_eV": -2.16}], "in_r²SCAN": {"bader_charge_without_and_with_the_hole_e": [0.06, -1.25], "species'_gain_of_bader_electrons_with_the_hole": 0.61, "range_of_the_like_atoms'_initial-state_shifts_from_this_one_eV": [-0.09, 0.35], "correction_for_the_hole's_images_already_included_eV": -0.1}}, {"line": "Ir 4f7/2", "atom": "Ir5", "which_is": "surface Ir bonded to 9 Ir, and to N of the species", "atoms_like_it_with_itself": 1, "bond_lengths_ang": {"Ir": "2.68 to 2.76", "species N": [2.09]}, "height_over_the_clean_face's_outermost_heavy_atom_ang": -1.2, "binding_energy_eV": {"r²SCAN": 60.59, "RPBE": 60.59, "PBEsol": 60.6}, "shifts": [{"from": "the substrate's own line", "eV": {"r²SCAN": -0.22, "RPBE": -0.22, "PBEsol": -0.21}, "initial-state_part_in_r²SCAN_eV": -0.33, "final-state_part_in_r²SCAN_eV": 0.11}], "in_r²SCAN": {"bader_charge_without_and_with_the_hole_e": [0.17, 0.0], "correction_for_the_hole's_images_already_included_eV": 0.0}}, {"line": "O 1s", "atom": "O6", "which_is": "surface O bonded to Ir, and to C of the species", "atoms_like_it_with_itself": 1, "bond_lengths_ang": {"Ir": [2.03], "species C": [1.29]}, "height_over_the_clean_face's_outermost_heavy_atom_ang": 0.8, "binding_energy_eV": {"r²SCAN": 530.73, "RPBE": 530.8, "PBEsol": 530.94}, "in_r²SCAN": {"bader_charge_without_and_with_the_hole_e": [-1.1, -0.71], "correction_for_the_hole's_images_already_included_eV": -0.03}}, {"line": "Ir 4f7/2", "atom": "Ir7", "which_is": "surface Ir bonded to H and 9 Ir", "atoms_like_it_with_itself": 1, "bond_lengths_ang": {"H": [1.59], "Ir": "2.65 to 2.77"}, "height_over_the_clean_face's_outermost_heavy_atom_ang": -1.2, "binding_energy_eV": {"r²SCAN": 60.67, "RPBE": 60.66, "PBEsol": 60.63}, "shifts": [{"from": "the substrate's own line", "eV": {"r²SCAN": -0.14, "RPBE": -0.15, "PBEsol": -0.17}, "initial-state_part_in_r²SCAN_eV": -0.31, "final-state_part_in_r²SCAN_eV": 0.17}], "in_r²SCAN": {"bader_charge_without_and_with_the_hole_e": [0.01, -0.19], "correction_for_the_hole's_images_already_included_eV": 0.0}}], "agreement_of_the_functionals": {"shifts_whose_sign_they_agree_on": 5, "shifts_whose_sign_they_disagree_on": 0, "other_shifts_within_0.1_eV_of_zero_in_one_or_more": 1, "their_mean_span": "0.13 eV, or 24% of the shifts' mean size"}, "clean_face's_top_atoms'_binding_energies_in_r²SCAN_eV": ["O bonded to 3 Ir, 0.0 Å deep: 530.22", "Ir bonded to O and 9 Ir, 1.2 Å deep: 60.71", "Ir bonded to 9 Ir, 1.3 Å deep: 60.08", "Ir bonded to 12 Ir, 3.4 Å deep: 60.88"], "structure": {"about": "In Å, with z along the outward normal. The atoms with lines are numbered, and the rest of the species and the slab's nearest atoms follow.", "cell_ang": [[10.844, 0.0, 0.0], [-5.422, 9.391, 0.0], [0.0, 0.0, 23.0]], "atoms": ["N1 0.00 0.00 0.00", "C2 -1.24 0.00 0.57", "C3 1.08 -0.10 0.81", "C4 -1.38 -0.07 1.97", "Ir5 0.24 0.10 -2.07", "O6 -2.33 0.07 -0.13", "Ir7 -1.09 2.50 -2.15", "C -0.27 -0.16 2.77", "C 0.99 -0.18 2.18", "H -0.38 -0.22 3.85", "H -2.39 -0.06 2.36", "H 2.04 -0.11 0.32", "H 1.90 -0.25 2.76", "H -1.13 2.58 -0.56", "Ir -2.44 0.09 -2.15", "O 2.99 1.67 -0.89", "Ir 2.99 0.05 -2.14", "Ir 0.28 4.77 -2.13", "Ir -2.45 4.78 -2.20", "Ir -2.43 3.24 -4.36", "Ir 0.28 3.24 -4.35", "Ir 1.60 2.49 -2.13", "Ir -1.08 0.90 -4.32", "Ir -3.82 2.47 -2.20", "Ir -1.13 -2.27 -2.16", "Ir 1.67 -2.22 -2.13", "Ir 0.27 -1.44 -4.35", "Ir 1.61 0.88 -4.34", "O 0.28 -3.03 -0.88", "Ir -3.77 -2.24 -2.14", "Ir -5.13 0.12 -2.20"]}, "run_times": ["the ground state of a slab in VASP, in PBEsol and then RPBE and then r²SCAN (79 atoms): 2,102 s on 16 vCPUs (AMD EPYC).", "a core hole of a slab in VASP, in PBEsol and then RPBE and then r²SCAN, 7 runs (79 atoms): 1,673 to 3,154 s each on 16 vCPUs (AMD EPYC, Intel Xeon)."]}